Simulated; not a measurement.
{"formula": "ScPdZn", "space_group": "P-62m", "property": "relaxed structure and formation energy", "method": {"name": "r²SCAN", "program": "dft", "known_error": "On alloys and other crystals with few anions or none in our tests, it missed measured formation enthalpies by 0.05 eV per atom and volumes by 1.5% on average. Its competing phases and elements may have used any of our builds. Put on one zero, their energies agreed within 0.13 meV per atom in nine of ten, but about one magnetic run in fifty ended in another state."}, "notes": ["A learned potential took the relaxation's first steps, and DFT finished it. No distortion of lower symmetry was looked for, except any that an order of spins or orbitals brings, so the crystal may be unstable against one.", "The hull is built from a list of measured and predicted phases of these elements, in the same method. Most of those were relaxed by a learned potential and then loosely by DFT, which in a few left the potential's cell as it was.", "In our tests the cohesive energies of 22 transition metals missed by 0.4 eV per atom on average, and a compound carries its elements' errors in proportion.", "The states at the Fermi level are averaged over about 0.1 eV.", "A label such as Pd1 counts that element's sites, in the structure's order.", "The formation energy is relative to hcp Sc (ferromagnetic in r²SCAN, unlike the real metal; the moments lower that metal by about 40 meV per Sc atom), fcc Pd (ferromagnetic in r²SCAN, unlike the real metal; the moments lower that metal by about 10 meV per Pd atom) and hcp Zn."], "values": {"formation_energy_eV_per_atom": -0.71, "energy_above_hull_meV_per_atom": 30, "cohesive_energy_eV_per_atom": 3.91, "band_gap_eV": 0.0, "states_at_fermi_level_per_eV_per_atom": 0.77, "unenhanced_sommerfeld_coefficient_mJ_per_K2_per_mol_of_atoms": 1.81, "density_g_per_cm3": 7.01, "volume_Å3_per_atom": 17.13, "magnetic_order": "none", "dimensions_of_bonding": 3, "is_polar": false, "nearest_neighbours_Å": {"Pd–Zn": 2.59, "Sc–Pd": 2.8}, "neighbours": {"Sc": "5 Pd (4 at 2.80 and 1 at 2.86 Å), 6 Zn (2 at 2.95 and 4 at 3.06 Å) and 2 Sc at 3.45 Å", "Pd1": "6 Zn at 2.59 Å and 3 Sc at 2.86 Å", "Pd2": "3 Zn at 2.66 Å and 6 Sc at 2.80 Å", "Zn": "4 Pd (2 at 2.59 and 2 at 2.66 Å) and 6 Sc (2 at 2.95 and 4 at 3.06 Å)"}, "shortest_distances_of_other_pairs_Å": {"Zn–Zn": 3.34, "Pd–Pd": 3.45}, "lowest_mixture_of_other_formulas": [{"formula": "ScPd2Zn", "space_group": "I4/mmm", "share_of_atoms": 0.444, "formation_energy_eV_per_atom": -0.81, "structure_is_from": "OQMD"}, {"formula": "ScZn2", "space_group": "P6/mmm", "share_of_atoms": 0.333, "formation_energy_eV_per_atom": -0.407, "structure_is_by_analogy": true}, {"formula": "ScPd", "space_group": "Pm-3m", "share_of_atoms": 0.222, "formation_energy_eV_per_atom": -0.908, "structure_is_from": "the Materials Project"}], "energy_above_that_mixture_meV_per_atom": -12}, "structure": {"cell": {"a": 7.182, "c": 3.451}, "sites": [["Sc", "3f", 0.3978, 0, 0], ["Pd", "1a", 0, 0, 0], ["Pd", "2d", "1/3", "2/3", 0.5], ["Zn", "3g", 0.7316, 0, 0.5]], "relaxed_in": "r²SCAN", "before_relaxation": {"source": "a calculated one from the Alexandria database", "space_group": "P-62m", "cell": {"a": 7.343, "c": 3.358}, "sites": [["Sc", "3f", 0.3942, 0, 0], ["Pd", "1a", 0, 0, 0], ["Pd", "2d", "1/3", "2/3", 0.5], ["Zn", "3g", 0.725, 0, 0.5]]}}, "notes_on_the_results": {"notes": ["The crystal lies 30 meV per atom above another structure of this formula, one from the Materials Project in space group Cmcm. That structure has a formation energy of −0.739 eV per atom and 17.0 Å³ per atom, and is listed with 6 atoms in its primitive cell. On its own mesh of k-points, that structure's gap is zero in r²SCAN. The Materials Project or the COD lists a sample in that space group.", "The relaxed crystal is itself among the listed phases, one built by analogy with a form of LuPdZn.", "No lower state came from starting with parallel or opposed spins."]}, "run_times": {"relaxation_and_ground_state": ["The learned potential PET-MAD, first guess at the structure, which DFT may not use (9 atoms): 12 s on 4 vCPUs (Intel Xeon).", "r²SCAN single point, 11 runs: from 13 s (9 atoms, 275 k-points, light settings) to 51 s (18 atoms, 150 k-points, spin-polarised, light settings) on 4 vCPUs (Intel Xeon), summing to 4.2 min.", "r²SCAN single point, 3 runs (18 atoms, spin-polarised, light settings): from 45 s (198 k-points) to 55 s (216 k-points) on 16 vCPUs (Intel Xeon), summing to 2.5 min.", "r²SCAN relaxation (9 atoms, 275 k-points, 4 steps): 23 s on 4 vCPUs (Intel Xeon).", "r²SCAN relaxation (9 atoms, 735 k-points, 5 steps): 23 s on 16 vCPUs (Intel Xeon).", "r²SCAN single point with band energies (9 atoms, 432 k-points, bands at 140 k-points): 6 s on 16 vCPUs (AMD EPYC).", "Together these used 67 vCPU-minutes."]}}